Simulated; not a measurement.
{"formula": "HfSe4Br2Cl4", "space_group": "P-1", "property": "electric field gradients and quadrupole couplings", "method": {"name": "r²SCAN+rVV10", "program": "dft", "known_error": "In our tests on 74 crystals, 83 quadrupole couplings of various elements lay typically 10% from the measured ones, and within 25% four times in five, though small ones can be far off."}, "notes": ["The gradients are for atoms at rest. Vzz is the tensor's principal value of largest size. A coupling is the size of eQVzz/h, for the isotope's tabulated quadrupole moment Q (Stone, IAEA, INDC(NDS)-0833, 2021). A site's number counts its element's sites in the structure's order.", "Spin–orbit coupling is left out, which can move the gradients at and beside Hf. In our tests it moved some heavy elements' by next to nothing, and Bi's in Bi₂Se₃ by over half."], "caution": "Some of these results are doubtful; see the notes after them.", "values": {"sites": {"Hf": {"Vzz_1e21_V_per_m2": -20.2, "asymmetry": 0.81, "isotope": "177Hf", "quadrupole_coupling_size_MHz": 1644, "highest_NQR_line_MHz": 327}, "Se1": {"Vzz_1e21_V_per_m2": -34.3, "asymmetry": 0.65}, "Se2": {"Vzz_1e21_V_per_m2": -30.7, "asymmetry": 0.72}, "Br": {"Vzz_1e21_V_per_m2": 12.4, "asymmetry": 0.95, "isotope": "79Br", "quadrupole_coupling_size_MHz": 92.5, "highest_NQR_line_MHz": 52.8}, "Cl1": {"Vzz_1e21_V_per_m2": 4.35, "asymmetry": 0.47, "Vzz_axis": "towards a neighbouring Hf", "isotope": "35Cl", "quadrupole_coupling_size_MHz": 8.59, "highest_NQR_line_MHz": 4.45}, "Cl2": {"Vzz_1e21_V_per_m2": 5.65, "asymmetry": 0.71, "Vzz_axis": "at 18° to its shortest bond (to Hf)", "isotope": "35Cl", "quadrupole_coupling_size_MHz": 11.2, "highest_NQR_line_MHz": 6.03}}}, "structure": {"cell": {"a": 7.198, "b": 7.32, "c": 7.83, "alpha": 62.99, "beta": 84.83, "gamma": 61.99}, "sites": [["Hf", "1a", 0, 0, 0], ["Se", "2i", 0.3369, 0.1186, 0.3025], ["Se", "2i", 0.3889, 0.253, 0.4988], ["Br", "2i", 0.0398, 0.3811, 0.8065], ["Cl", "2i", 0.1149, 0.8942, 0.7444], ["Cl", "2i", 0.3766, 0.7857, 0.1497]], "relaxed_in": "r²SCAN+rVV10", "starting_structure": "a calculated one from the Open Quantum Materials Database"}, "ground_state": {"method": "r²SCAN+rVV10", "program": "dft", "energy_above_hull_meV_per_atom": 9, "magnetic_order": "none"}, "notes_on_the_results": {"notes": ["By Löwdin's projections, Cl1's p orbital along the axis of Vzz holds 1.77 electrons, and the two across it 1.85 each on average; Cl2's p orbital along the axis of Vzz holds 1.75 electrons, and the two across it 1.85 each on average. These counts move charge from anions to cations, so they compare only between sites with like neighbours, and to about 0.03 electron. In our tests an imbalance of under 0.2 electron followed the gradient poorly.", "Where the asymmetry is near 1, Vzz's sign and axis say little.", "The remaining notes are on the crystal's structure and ground state.", "In our tests on crystals of molecules, so narrow a gap in r²SCAN+rVV10 was typically 25 to 40% narrower than HSE06's."]}, "run_times": {"this_property": ["r²SCAN+rVV10 single point with electric field gradients (11 atoms, 144 k-points): 24 s on 16 vCPUs (Intel Xeon).", "r²SCAN+rVV10 single point (11 atoms, 144 k-points): 39 s on 16 vCPUs (Intel Xeon).", "Together these used 17 vCPU-minutes."]}}